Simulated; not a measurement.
{"formula": "Pt3BiSbSe2", "space_group": "C2/m", "property": "plasma frequency and Fermi velocity", "method": {"name": "r²SCAN", "program": "The DFT code and BoltzTraP2 26.3.1", "known_error": "In our tests on 28 metals, its plasma frequencies missed the measured ones by 13% in the median and were mostly too high, most of all in the magnets Fe and FeSn, at 1.7 and 2.6 times the measured."}, "notes": ["BoltzTraP2 interpolated the bands from 518 irreducible k-points. The sums over the Fermi surface are at 300 K, without spin–orbit coupling. The plasma frequency is Drude's, unscreened. All electrons are taken to have one mean free path λ, which isn't calculated. Correlations that make electrons heavier are left out."], "values": {"plasma_frequency_eV": 3.42, "rms_fermi_velocity_1e5_m_per_s": 5.99, "resistivity_times_mean_free_path_1e-16_ohm_m2": 26.8, "lowest_plasma_frequency_eV": 2.46, "highest_plasma_frequency_eV": 3.92, "resistivity_times_mean_free_path_along_best_axis_1e-16_ohm_m2": 20.6, "resistivity_times_mean_free_path_along_worst_axis_1e-16_ohm_m2": 48.0}, "structure": {"cell": {"a": 12.011, "b": 8.577, "c": 8.381, "beta": 134.17}, "sites": [["Pt", "4e", 0.25, 0.25, 0], ["Pt", "4g", 0, 0.2001, 0], ["Pt", "4i", 0.45, 0, 0.6457], ["Bi", "4i", 0.3086, 0, 0.815], ["Sb", "4i", 0.2452, 0, 0.2089], ["Se", "8j", 0.032, 0.2143, 0.3246]], "relaxed_in": "r²SCAN", "starting_structure": "a calculated one, made by putting other elements into a structure from the Materials Project or the Crystallography Open Database and relaxing it with the learned potential PET-OMat"}, "ground_state": {"method": "r²SCAN", "program": "dft", "energy_above_hull_meV_per_atom": 48, "magnetic_order": "none"}, "notes_on_the_results": {"notes": ["The plasma frequency is 3.92 eV at 6° from a, 3.70 along b and 2.46 at 6° from the normal to the ab plane, with a root mean square of 3.42. On their own k-mesh, these sums have 0.28 states per eV and atom at the Fermi level.", "The resistivity times λ is 20.6 × 10⁻¹⁶ Ω m² at 4° from a, 23.6 along b and 48.0 at 4° from the normal to the ab plane, with a harmonic mean of 26.8."]}, "run_times": {"this_property": ["r²SCAN single point with band energies, 5 runs (14 atoms, 180 k-points): from 29 s to 60 s (both of those: bands at 320 k-points) on 16 vCPUs, summing to 3.7 min.", "BoltzTraP2, band interpolation and Boltzmann transport, 3 runs (14 atoms, 5 bands): from 5 s (78 irreducible k-points) to 6 s (518 irreducible k-points) on 4 vCPUs (AMD EPYC), summing to 16 s.", "Together these used 60 vCPU-minutes."]}}